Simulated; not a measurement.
{"formula": "TaNi6Al", "space_group": "P6_3/mmc", "property": "orbital make-up of the electronic states", "method": {"name": "r²SCAN, with Löwdin's projections of the states", "program": "our DFT code", "known_error": "In our tests on 61 crystals, our DFT code and VASP agreed within 0.05 eV on a centre and 1 point on a share nine times in ten, but another choice of orbitals often changes a share by 10 to 60% of itself, and typically moves a centre by 0.1 eV, or by 0.3 for an early metal's d and 0.7 for a metal's p."}, "notes": ["Our DFT code projects the states on free atoms' orbitals, made orthogonal by Löwdin's method, and our own script averages over energy, so counts and shares are approximate.", "A shell's centre is the mean energy of the middle 80% of its filled states, over all its element's atoms, and its marks are the means around their 10% and 90% points. Its count includes its share of the bonds, so a formally empty shell has one too.", "Energies are from the Fermi level, and states are counted down to −12 eV, or −17 for Ta 5d and Al 3p. A shell may have gaps between its marks, so its centre is a mean and needn't be a level. Weight in a distant band can pull a mark far out, and the centre too.", "Densities of states are of both spins, and are converged to about 5%, except beside narrow peaks and in dips. Those at the Fermi level are averaged over about 0.1 eV, so beside a steep edge they take in its tail.", "The rest of the states lies in shells that aren't named, such as most elements' outer s, or in no orbital, as between the atoms. Most metals' empty p shells aren't projected on, so their neighbours' counts and shares take in part of that weight.", "These states are calculated without spin–orbit coupling, which would split Ta 5d."], "structure": {"cell": {"a": 5.071, "c": 8.221}, "sites": [["Ta", "2a", 0, 0, 0], ["Ni", "6g", 0.5, 0, 0], ["Ni", "6h", 0.8265, 0.653, 0.25], ["Al", "2c", "1/3", "2/3", 0.25]], "relaxed_in": "r²SCAN", "starting_structure": "a calculated one from the Materials Project"}, "values": {"filled_shells": {"Ta 5d": {"electrons_per_atom": 4.1, "centre_eV": -3.57, "lower_mark_eV": -5.5, "upper_mark_eV": -1.3}, "Ni 3d": {"electrons_per_atom": 8.9, "centre_eV": -2.18, "lower_mark_eV": -4.1, "upper_mark_eV": -0.8}, "Al 3p": {"electrons_per_atom": 2.5, "centre_eV": -4.43, "lower_mark_eV": -6.9, "upper_mark_eV": -1.9}}, "states_at_the_fermi_level_per_eV_per_atom": 0.15, "mean_states_per_eV_per_atom_in_ranges_from_the_fermi_level": {"−1.5 to 0 eV": 1.6, "−0.3 to 0 eV": 0.28, "0 to 0.3 eV": 0.19, "0 to 1.5 eV": 0.5}, "shares_at_the_fermi_level_percent": {"Ni 3d": 71, "Al 3p": 10, "Ta 5d": 5, "the rest": 14}, "states_at_the_fermi_level_per_eV_per_atom_of_its_element": {"Ta 5d": 0.056, "Ni 3d": 0.15, "Al 3p": 0.12}}, "ground_state": {"method": "r²SCAN", "program": "our DFT code", "energy_above_hull_meV_per_atom": 9, "magnetic_order": "none"}, "notes_on_the_results": {"notes": ["Within 1.5 eV of the Fermi level the density of states, per eV and atom and averaged over about 0.1 eV, is highest (2.87) at −1.35 eV. Within 1.5 eV of the Fermi level it is lowest (0.14) at −0.05 eV.", "The remaining notes are on the crystal's structure and ground state.", "The crystal lies 9 meV per atom above another structure of this formula, one built by analogy with a form of TaNi₆Ga, in space group P4/mmm."]}, "run_times": {"this_property": ["Our DFT code, r²SCAN single point with density of states (16 atoms, 320 k-points, 1,800-point k-mesh for the density of states): 13 s on 16 vCPUs (AMD EPYC)."]}}